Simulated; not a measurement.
{"formula": "LiYPt2Ga2", "space_group": "P-3m1", "property": "orbital make-up of the electronic states", "method": {"name": "r²SCAN, with Löwdin's projections of the states", "program": "our DFT code", "known_error": "In our tests on 61 crystals, our DFT code and VASP agreed within 0.05 eV on a centre and 1 point on a share nine times in ten, but another choice of orbitals often changes a share by 10 to 60% of itself, and typically moves a centre by 0.1 eV, or by 0.3 for an early metal's d and 0.7 for a metal's p."}, "notes": ["Our DFT code projects the states on free atoms' orbitals, made orthogonal by Löwdin's method, and our own script averages over energy, so counts and shares are approximate.", "A shell's centre is the mean energy of the middle 80% of its filled states, over all its element's atoms, and its marks are the means around their 10% and 90% points. Its count includes its share of the bonds, so a formally empty shell has one too.", "Energies are from the Fermi level, and states are counted down to −12 eV, or −17 for Y 4d, Ga 4s and Ga 4p. A shell may have gaps between its marks, so its centre is a mean and needn't be a level. Weight in a distant band can pull a mark far out, and the centre too.", "Densities of states are of both spins, and are converged to about 5%, except beside narrow peaks and in dips. Those at the Fermi level are averaged over about 0.1 eV, so beside a steep edge they take in its tail.", "The rest of the states lies in shells that aren't named, such as most elements' outer s, or in no orbital, as between the atoms. Most metals' empty p shells aren't projected on, so their neighbours' counts and shares take in part of that weight.", "The d shell of Y is wide enough to take in part of the neighbours' states, so its weight in the filled states and at the Fermi level can be too high.", "These states are calculated without spin–orbit coupling, which would split Pt 5d."], "structure": {"cell": {"a": 4.334, "c": 6.446}, "sites": [["Li", "1a", 0, 0, 0], ["Y", "1b", 0, 0, 0.5], ["Pt", "2d", "1/3", "2/3", 0.222], ["Ga", "2d", "1/3", "2/3", 0.815]], "relaxed_in": "r²SCAN", "starting_structure": "a calculated one from the Alexandria database"}, "values": {"filled_shells": {"Y 4d": {"electrons_per_atom": 1.9, "centre_eV": -2.78, "lower_mark_eV": -6.3, "upper_mark_eV": -0.4}, "Pt 5d": {"electrons_per_atom": 9.0, "centre_eV": -3.61, "lower_mark_eV": -5.0, "upper_mark_eV": -2.4}, "Ga 4s": {"electrons_per_atom": 1.2, "centre_eV": -6.83, "lower_mark_eV": -9.0, "upper_mark_eV": -1.7}, "Ga 4p": {"electrons_per_atom": 2.3, "centre_eV": -3.3, "lower_mark_eV": -6.2, "upper_mark_eV": -0.4}}, "states_at_the_fermi_level_per_eV_per_atom": 0.41, "mean_states_per_eV_per_atom_in_ranges_from_the_fermi_level": {"−1.5 to 0 eV": 0.35, "−0.3 to 0 eV": 0.44, "0 to 0.3 eV": 0.42, "0 to 1.5 eV": 0.43}, "shares_at_the_fermi_level_percent": {"Ga 4p": 43, "Y 4d": 22, "Pt 5d": 19, "Ga 4s": 4, "the rest": 11}, "states_at_the_fermi_level_per_eV_per_atom_of_its_element": {"Y 4d": 0.55, "Pt 5d": 0.24, "Ga 4s": 0.05, "Ga 4p": 0.53}}, "ground_state": {"method": "r²SCAN", "program": "our DFT code", "energy_above_hull_meV_per_atom": 0, "magnetic_order": "none"}, "notes_on_the_results": {"notes": ["Within 1.5 eV of the Fermi level the density of states, per eV and atom and averaged over about 0.1 eV, is highest (0.47) at +0.75 eV. Within 1.5 eV of the Fermi level it is lowest (0.25) at −1.45 eV."]}, "run_times": {"this_property": ["Our DFT code, r²SCAN single point with density of states (6 atoms, 600 k-points, 3,240-point k-mesh for the density of states): 13 s on 16 vCPUs (Intel Xeon)."]}}